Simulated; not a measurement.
{"property": "binding of a point defect to a dislocation", "host": "SiC", "host_structure": "zinc-blende", "dislocation": "90° Shockley partial", "burgers_vector": "1/6⟨112⟩, 1.78 Å long", "line": "⟨110⟩", "glide_plane": "{111}", "core": "C core", "form": "glide set, with the double-period reconstruction", "defect": "As in place of Si", "series": ["Substitutes for Si, and its vacancy, at the 90° Shockley partial (C core; double period) in 3C-SiC, by defect", "As in place of Si at the dislocations of 3C-SiC, by dislocation"], "definition": "The defect's energy in the perfect crystal less that at its best place found at the core, each over the same cell without it, so that a positive value means attraction. The defect is defined by the atoms added and removed, and may take any shape. The main value has the Fermi level at the middle of each method's own gap, and on each side the charge that HSE06 makes stable there, among those found. The cores' own bands keep their filling.", "cell": "A periodic cell of 576 atoms, 12.3 Å long along the line, has two straight dislocations of opposite sign, joined by a ribbon of intrinsic stacking fault. Each lies 15 Å from the nearest other, and the cell was strained to cancel its mean stress, except along the line. The two cores are chemically unlike. One dislocation takes the defect.", "method": "Plane-wave PAW DFT in our DFT code, at 0 K, with no vibrations or spin–orbit coupling. Every run has a cutoff of 330 eV (the middle of its fade, and below the program's default for many elements) and Gaussian smearing of 0.01 eV. r²SCAN relaxed the structures, at its own lattice. The values in HSE06 and a dielectric-dependent r²SCAN hybrid (15.3% exact exchange, which is 1/ε∞ in r²SCAN) are single points on those. Each supercell's energy follows our DFT code's search for lower electronic states, magnetic ones included. The reference is a perfect supercell of 576 atoms with the same length along the line. Forces are under 0.02 eV/Å, at the k-point (¼, ¼, ¼). Charged cells have Kumagai and Oba's correction, with r²SCAN's static permittivity (a mean of 9.8), and the two cells are aligned by the potential at the atoms farthest from the cores. A charge counts only where our own test finds its carriers bound to the defect, and not spread through the cell or along a core. A carrier that only a hybrid's own relaxation would trap is missed.", "search": "At the core the learned potential PET-MAD made 65 relaxations, from unlike sites and from random leaps. At each charge of the main search another learned potential relaxed 45 starts. DFT relaxed 27 structures: the lowest of those and some sites picked for their strain or bonding, and at other charges its own lowest and some with a bond opened. The perfect crystal was searched likewise, with 3 in DFT.", "known_errors": "This kind of calculation missed its small check against measurements. In Si, r²SCAN binds neutral O 44% and neutral B 90% more strongly than measured, and neutral Au 53% more weakly, though measurements average over sites. A weaker check of sites, mostly against images of nitride alloys, passed with 9 of 10: in eight cases in GaN, AlN and diamond (four from one experiment) r²SCAN puts the solute on the observed side of the core, as its size alone would, and in GaN it picks the dislocation that gathers more Al, but not the one that gathers more Mg. Binding energies in other hosts, and the charge levels, are unchecked. In 15 repeats, a cell with 1.8 times the atoms changed r²SCAN's binding by 0.025 eV (3%) on average, and by up to 0.08 eV (20%) for a charged dopant in GaAs. In 5, a longer line changed it by 0.016 eV (1%) on average. In 29 random cases, two searches from different seeds, one twice as wide and neither with exchanges of atoms, gave main values within 0.05 eV in 25. For a vacancy and an interstitial in SiC they differed by 0.6 and 0.7 eV (19 and 66%). In 6 cases the energy at some charge differed by over 0.1 eV, so the other charges and the levels are less sure. On 67 bindings in 14 semiconductors, r²SCAN in VASP differed by 0.024 eV (2%) on average, and at most by 0.18 eV (43%), for Cu in InP. That leaves out five in which VASP ended in another spin state, and those in which it gave no value. In 58 tests of r²SCAN, PBEsol and RPBE on small cells, these settings gave forces within 0.5% of those at 600 eV with the default cores.", "charge": {"at_the_core": 1, "in_the_perfect_crystal": 1}, "binding_energy_eV": {"r²SCAN": 0.26, "HSE06": 0.25, "dielectric-dependent r²SCAN hybrid": 0.25}, "agreement": "All find attraction. They span 0.01 eV, or 4% of their mean size.", "by_charge": {"+1": {"r²SCAN at the core": "4 C at 1.89–2.04 Å, 0.0 μB", "r²SCAN in the perfect crystal": "4 C at 1.93 Å, 0.0 μB", "binding_eV": {"r²SCAN": 0.26, "HSE06": 0.25}}, "0": {"r²SCAN at the core": "3 C at 1.90–2.02 Å, 1.0 μB, but not stable while the clean core is neutral, so the core itself may hold these carriers", "r²SCAN in the perfect crystal": "leaves electrons in a band"}, "−1": {"r²SCAN at the core": "3 C at 1.90–2.03 Å, 0.0 μB, but not stable while the clean core is neutral, so the core itself may hold these carriers", "r²SCAN in the perfect crystal": "leaves electrons in a band"}, "−2": {"r²SCAN at the core": "3 C at 1.89–2.04 Å, 1.0 μB, but not stable while the clean core is neutral, so the core itself may hold these carriers", "r²SCAN in the perfect crystal": "not calculated"}, "−3": {"r²SCAN at the core": "3 C at 1.89–2.09 Å, 0.0 μB, but not stable while the clean core is neutral, so the core itself may hold these carriers", "r²SCAN in the perfect crystal": "not calculated"}}, "charge_levels": {"about": "Transitions between the charges that count, in eV above the perfect crystal's valence edge, so with no shallow, hydrogen-like ones. HSE06 has only the charges that r²SCAN makes stable, or nearly so, in or near its gap, at the core or in the crystal. The core's are given only within the window in which the clean core stays neutral, as judged by the clean array's bands and by opening a bond to trap two carriers.", "r²SCAN": {"crystal's_gap": 1.72, "in_the_perfect_crystal": "none found", "window": [0.52, 1.72], "at_the_core": "none found", "binding_eV_with_the_Fermi_level_at_the_window's_ends": [0.26, 0.26]}, "HSE06": {"crystal's_gap": 2.23, "in_the_perfect_crystal": "none found", "window": [0.55, 2.23], "at_the_core": "none found", "binding_eV_with_the_Fermi_level_at_the_window's_ends": [0.25, 0.25]}}, "by_place": {"about": "r²SCAN's binding at each unlike place that it relaxed, with the charge +1 there and in the perfect crystal.", "columns": ["x from the core's middle (Å)", "y", "the clean site's volume (% over the crystal's)", "nearest atoms", "binding (eV)"], "rows": [[0.6, 0.6, 4.4, "4 C at 1.89–2.04 Å", 0.26], [-0.4, 0.6, 5.1, "4 C at 1.90–2.10 Å", 0.22], [1.9, 3.1, 6.6, "4 C at 1.93–2.03 Å", 0.12], [3.0, 0.6, 6.8, "4 C at 1.88–2.07 Å", 0.07], [-8.8, -6.9, 0.2, "4 C at 1.92–1.93 Å", 0.03, "between the dislocations"], [-1.7, -4.5, -4.6, "4 C at 1.87–1.91 Å", -0.05], [0.4, 0.7, 5.1, "3 C at 1.88–2.02 Å", -0.37]]}, "structures_in_r²SCAN": {"about": "Of the main states. Atoms are given in Å from the guest, with z along the line, and at the core y normal to {111}. The crystal's nearest neighbours are 1.89 Å apart. A Löwdin charge depends on its basis, and suits only a comparison of the two places.", "clean_core": {"period_ang": 6.16, "in_6.16_ang_of_line": {"rings_of_3_4_5_or_7_atoms": {"5": 4, "7": 8}, "atoms_without_their_four_usual_neighbours": {"C bonded to 1 C and 3 Si": 4}}, "shortest_and_longest_bonds_ang": {"Si–C": [1.82, 2.01], "C–C": [1.68, 1.69]}, "least_and_greatest_bond_angle_deg": [92, 136]}, "at_the_core": {"ang_from_the_core's_middle": 0.9, "side": "away from the extra half-plane (stretched)", "clean_site's_Voronoi_volume_percent_over_the_crystal's": 4.4, "clean_site's_neighbours": {"C": 4}, "electron's_potential_energy_at_the_clean_site_over_the_far_atoms'_eV": -0.08, "nearest_atoms": "4 C at 1.89–2.04 Å", "ang_off_its_site": 0.02, "host_atoms_that_moved_over_0.3_bonds": 0, "Lowdin_charge_e": 1.09, "moment_added_to_the_cell_muB": 0.0, "charge_correction_eV": 0.09, "atoms": ["As 0.00 0.00 0.00", "C -1.18 -0.80 -1.25", "C 1.78 -0.66 -0.42", "C -0.42 1.93 -0.23", "C 0.09 -0.81 1.87", "Si 2.61 0.00 1.13", "C -2.69 -0.78 -0.56", "Si 1.39 2.56 -0.33", "Si -0.46 -2.63 1.38", "C 1.61 -0.77 2.51", "Si 2.43 0.00 -2.02", "Si -1.46 2.51 1.28", "C 2.29 1.89 1.20", "Si -0.63 -2.65 -1.71", "C 0.29 -3.24 -0.22", "Si 1.99 -2.57 -0.33", "Si -1.08 -0.03 3.09", "Si -1.07 -0.02 -3.13"]}, "in_the_perfect_crystal": {"nearest_atoms": "4 C at 1.93 Å", "ang_off_its_site": 0.0, "host_atoms_that_moved_over_0.3_bonds": 0, "Lowdin_charge_e": 1.17, "moment_added_to_the_cell_muB": 0.0, "charge_correction_eV": 0.09, "atoms": ["As 0.00 0.00 0.00", "C -1.82 -0.64 0.00", "C 0.91 -0.64 1.57", "C 0.91 -0.64 -1.57", "C 0.00 1.93 0.00", "Si -0.01 0.01 3.11", "Si -0.01 0.01 -3.11", "Si -2.69 0.01 1.56", "Si 2.70 0.01 -1.55", "Si -2.69 0.01 -1.56", "Si -0.90 2.53 -1.56", "Si 0.89 -2.55 1.55", "Si 2.70 0.01 1.55", "Si -0.90 2.53 1.56", "Si 0.89 -2.55 -1.55", "Si -1.79 -2.55 0.00", "Si 1.81 2.53 0.00"]}}, "run_times": ["r²SCAN relaxation of the host alone in the dipole's cell, with a search for lower electronic states, in our DFT code (576 atoms): 19 s on one H100.", "a search of a defect's sites and shapes, with the learned potential PET-MAD, 2 runs (576 atoms): 193 to 316 s each on 16 vCPUs (AMD EPYC).", "r²SCAN relaxation of the defect in the dipole's cell, with a search for lower electronic states, in our DFT code, 27 runs (576 atoms): 19 to 37 s each on one H100.", "relaxations with a learned potential, and not DFT, 8 runs (576 atoms): 3 to 12 s each on one shared H100.", "r²SCAN relaxation of the host after the guest has left, in the dipole's cell, with a search for lower electronic states, in our DFT code, 8 runs (576 atoms): 19 to 23 s each on one H100.", "HSE06 single point of the defect in the dipole's cell, with a search for lower electronic states, in our DFT code, 4 runs (576 atoms): 34 to 35 s each on one H100.", "HSE06 single point of the host alone in the dipole's cell, with a search for lower electronic states, in our DFT code (576 atoms): 29 s on one H100.", "r²SCAN relaxation of carriers that the clean core traps, in the dipole's cell, with a search for lower electronic states, in our DFT code, 2 runs (576 atoms): 24 to 63 s each on one H100.", "dielectric-dependent r²SCAN hybrid single point of the defect in the dipole's cell, with a search for lower electronic states, in our DFT code (576 atoms): 42 s on one H100.", "dielectric-dependent r²SCAN hybrid single point of the host alone in the dipole's cell, with a search for lower electronic states, in our DFT code (576 atoms): 43 s on one H100.", "r²SCAN relaxation of the host alone in the perfect supercell, with a search for lower electronic states, in our DFT code (576 atoms): 245 s on 16 vCPUs (AMD EPYC).", "r²SCAN relaxation of the defect in the perfect supercell, with a search for lower electronic states, in our DFT code, 3 runs (576 atoms): 19 to 37 s each on one H100.", "HSE06 single point of the defect in the perfect supercell, with a search for lower electronic states, in our DFT code (576 atoms): 34 s on one H100.", "HSE06 single point of the host alone in the perfect supercell, with a search for lower electronic states, in our DFT code (576 atoms): 29 s on one H200.", "dielectric-dependent r²SCAN hybrid single point of the defect in the perfect supercell, with a search for lower electronic states, in our DFT code (576 atoms): 42 s on one H100.", "dielectric-dependent r²SCAN hybrid single point of the host alone in the perfect supercell, with a search for lower electronic states, in our DFT code (576 atoms): 36 s on one H200."]}